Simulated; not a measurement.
{"formula": "LiMo2O5(AsO4)", "space_group": "Pmmn", "property": "Seebeck coefficient against doping and temperature", "of": {"carriers": "holes"}, "method": {"name": "Boltzmann equation at a constant relaxation time, on r²SCAN's bands with spin–orbit coupling", "program": "The DFT code and BoltzTraP2 26.3.1", "known_error": "In our only tests with gaps over 1 eV in r²SCAN, on three oxides and TiCoSb, whose gaps reach 2.2 eV, it fell short of all 14 measured coefficients, typically by a third. Our checks add no k-points between the lines that a note describes, so a value can occasionally be off by several times what they show, above all where many bands cross near an edge, as in a supercell."}, "notes": ["Each mass is that of one parabolic band with as many holes and the same conductivity or Seebeck coefficient.", "While one sign of carrier conducts, the coefficient depends on how the relaxation time changes with energy, and not on its length. The second set of values has scattering in proportion to the density of states, which in doped crystals missed measurements by more, nearly always falling short, and sometimes had the wrong sign.", "Doping only moves the Fermi level in the static crystal's bands, which is crude at 10²¹ per cm³. Phonon drag and polarons are left out, and whether the crystal can be so doped or so heated isn't calculated.", "The remaining notes are on the crystal's structure and ground state.", "In a wide-gap oxide of Ti, V, Nb, Ta, Mo or W, the gap in r²SCAN is typically 0 to 15% below the measured edge of absorption, by our tests."], "caution": "Some of these results are doubtful; see the notes after them.", "values": {"net_doping_per_cm3": [1e+18, 1e+19, 1e+20, 1e+21], "seebeck_coefficient_microvolt_per_K": {"300 K": [708, 509, 310, 114], "600 K": [773, 574, 376, 183], "900 K": [812, 614, 416, 220]}, "seebeck_coefficient_with_scattering_by_density_of_states_microvolt_per_K": {"300 K": [708, 509, 310, 103], "600 K": [747, 548, 349, 147], "900 K": [779, 581, 382, 183]}, "seebeck_coefficient_by_axis_microvolt_per_K": {"a": {"300 K": [710, 512, 313, 117], "600 K": [776, 578, 380, 186], "900 K": [814, 615, 417, 220]}, "b": {"300 K": [705, 507, 307, 105], "600 K": [761, 563, 364, 169], "900 K": [810, 611, 413, 220]}, "c": {"300 K": [656, 458, 258, 50], "600 K": [726, 527, 330, 145], "900 K": [790, 591, 394, 208]}}, "conductivity_over_relaxation_time_1e18_per_ohm_m_s": {"300 K": [0.0084, 0.084, 0.83, 7.8], "600 K": [0.0071, 0.071, 0.71, 6.6], "900 K": [0.006, 0.06, 0.59, 5.6]}, "conductivity_over_relaxation_time_by_axis_1e18_per_ohm_m_s": {"a": {"300 K": [0.02, 0.2, 2.0, 19], "600 K": [0.018, 0.18, 1.8, 17], "900 K": [0.015, 0.15, 1.5, 14]}, "b": {"300 K": [0.004, 0.04, 0.4, 3.7], "600 K": [0.0032, 0.032, 0.32, 2.9], "900 K": [0.0026, 0.026, 0.26, 2.4]}, "c": {"300 K": [0.00082, 0.0082, 0.079, 0.47], "600 K": [0.00046, 0.0046, 0.044, 0.34], "900 K": [0.00032, 0.0032, 0.032, 0.28]}}, "fermi_level_below_the_valence_band_top_eV": {"300 K": [-0.16, -0.1, -0.04, 0.04], "600 K": [-0.37, -0.25, -0.13, 0.01], "900 K": [-0.59, -0.41, -0.23, -0.04]}, "conductivity_mass_in_electron_masses": {"300 K": [3.4, 3.4, 3.4, 3.6], "600 K": [3.9, 4.0, 4.0, 4.2], "900 K": [4.7, 4.7, 4.7, 5.0]}, "seebeck_mass_in_electron_masses": {"300 K": [5.3, 5.2, 5.1, 4.2], "600 K": [4.3, 4.3, 4.3, 4.1], "900 K": [3.9, 3.9, 3.9, 3.8]}, "highest_power_factor_over_relaxation_time_1e10_W_per_m_K2_s": {"300 K": 12, "600 K": 22, "900 K": 27}, "doping_at_that_power_factor_per_cm3": {"300 K": 5e+20, "600 K": 1e+21, "900 K": 1e+21}, "seebeck_coefficient_at_that_power_factor_microvolt_per_K": {"300 K": 178, "600 K": 183, "900 K": 220}, "gap_of_these_bands_eV": 3.09}, "structure": {"origin_choice": 2, "cell": {"a": 5.462, "b": 7.585, "c": 8.892}, "sites": [["Li", "2a", 0.25, 0.25, 0.1082], ["Mo", "4e", 0.25, 0.0398, 0.7617], ["As", "2b", 0.25, 0.75, 0.4566], ["O", "2a", 0.25, 0.25, 0.883], ["O", "4e", 0.25, 0.562, 0.5592], ["O", "4f", 0.007, 0.25, 0.6459], ["O", "8g", 0.0055, 0.5683, 0.8348]], "relaxed_in": "r²SCAN", "starting_structure": "a measured one from the Crystallography Open Database"}, "ground_state": {"method": "r²SCAN", "program": "dft", "energy_above_hull_meV_per_atom": 19, "magnetic_order": "none"}, "notes_on_the_results": {"notes": ["The bands have a gap of 3.09 eV, against a gap of 3.10 eV without spin–orbit coupling.", "Within 0.3 eV of their top, the valence bands have maxima at Γ (one valley), at the zone-boundary point k = (0, 0.5, 0.5) (one valley, 0.02 eV lower) and at the zone-boundary point k = (0, 0.5, 0) (one valley, shared by 2 bands, 0.15 eV lower). Here k is in the reciprocal axes of the conventional cell. Valleys with a barrier of under 15 meV between them count as one. Where two bands cross, the interpolation can make the crossing look like a valley.", "The sums count the calculated bands' states within 1.2 eV of the band edges, with BoltzTraP2's limit on the Fermi function's argument (fd._FD_XMAX) set to 60. For the second set, our script finds the mean squared velocity at each energy in bins of 0.005 meV, on up to eight randomly shifted k-meshes.", "BoltzTraP2 interpolated the bands from 319 k-points that symmetry leaves distinct, and misses further points near the edges by about 1 meV. The crystal's lattice planes lie up to 8.9 Å apart, so each k-point near a band edge was put on a line of 12 across the zone, at right angles to those planes. As a check, the sums were repeated with lines of half as many, and with a Fourier series that is smoother from one line to the next, each time with other random shifts. That changes the given tables of Seebeck coefficients and conductivities by 4% or less, with a coefficient's size taken as at least 86 μV/K and at most 500.", "The values without an axis are for grains of all orientations side by side. It can conduct under 5% as well along c as it does at best, so the coefficient there is of little use.", "The highest power factor is sought among the dopings of 10¹⁷ to 10²¹ per cm³ that give the coefficient the carriers' own sign, and leave the Fermi level within 0.5 eV of the gap. At 600 and 900 K it is still rising at one of those limits."]}, "run_times": {"this_property": ["r²SCAN+SOC single point with band energies, 3 runs (26 atoms, 24 k-points): from 19 s (bands at 26 k-points) to 46 s (bands at 121 k-points) on 16 vCPUs, summing to 93 s.", "r²SCAN+SOC single point with band energies (26 atoms, 24 k-points, bands at 176 k-points): 6.7 min on 16 vCPUs (Intel Xeon).", "BoltzTraP2, band interpolation and Boltzmann transport, 3 runs (26 atoms, 23 bands): from 17 s (319 irreducible k-points) to 18 s (183 irreducible k-points) on 4 vCPUs (AMD EPYC), summing to 53 s.", "BoltzTraP2, band interpolation and search for valleys (26 atoms, 23 bands, 149 irreducible k-points): 2 s on 4 vCPUs (Intel Xeon).", "Together these used 2.3 vCPU-hours."]}}